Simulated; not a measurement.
{"step": "TaI5* → TaI4* + I*", "face": "TaSi₂(10-12)", "about": "Part of a network of reactions for the thermal atomic layer deposition of TaSi2 on itself. The slab was cut from the crystal at rev-vdW-DF2's lattice (a = 4.800, c = 6.586 Å), and is 7.6 Å thick, with its lowest 52% of atoms held and Si outermost. In rev-vdW-DF2 it had the lowest surface energy of 24 endings of 6 low-index faces that aren't polar, each in its smallest cell, at chemical potentials midway between those of the film's equilibria with its two neighbouring solids. In rev-vdW-DF2's tests of this slab with Cl, CO and an adatom, a finer k-mesh than the energies' moved an energy of adsorption by up to 0.009 eV (0.6%), a wider cell (where the site was the same) by 0.01 eV (0.7%), and more held layers by 0.06 eV (3.8%), where the percentages are of those energies' mean size.", "method": "Plane-wave PAW DFT in our DFT code. rev-vdW-DF2 made the structures and vibrations, from starts that learned potentials proposed, and r²SCAN+rVV10, optB88-vdW and RPBE are single points on those structures. optB88-vdW is close kin to rev-vdW-DF2, so their agreement shows little, and RPBE has no dispersion, so it binds large fragments too weakly. A star marks what is adsorbed. Each fragment is alone in its cell on a clean face, where a film that grows is crowded and rough. Energies are electronic, with no zero-point energy unless they say so. The slab is Ta27Si60, with its lowest 45 atoms held, in a cell of 1.53 nm² by 25 Å, with a dipole correction. Its k-mesh is 2×2 shifted for structures and 3×3 shifted for energies, which are extrapolated from a Gaussian smearing of 0.2 eV. Each energy had a search for lower electronic states. rev-vdW-DF2's also tested for a magnet, and the other methods have spin only where it found one. Wavenumbers are with the slab held still, so by the reduced mass the stretch of a bond to one of its atoms is too low, by up to about half where that atom is much the lighter. Reactants and products are each at their lowest found, and apart, from runs that aren't among those timed here. For a metal complex that any cycle doses, a whole silane, H2, O2, O3 and N2O, that is only among the forms in which it lands from the gas. Free molecules and solids were relaxed in rev-vdW-DF2 too, in cells and meshes of their own, and each method has one cutoff for them and the slab. Atoms count as bonded within 1.22 times the sum of their covalent radii plus 0.1 Å, and hollows of different stacking aren't told apart.", "search": "The learned potential PET-MAD began 18 scans and 40 guesses with the bonds half made, and refined the lowest, which it also tried at 24 other places. Another learned potential climbed from 32 copies of the lowest tops. A second search began from a low pose of TaI5* that DFT had relaxed, and DFT also tried pulling that apart. DFT tried 5 of the lowest paths, and a lower one may exist. Moves between sites and conformers are taken to be faster than the step. One calculator jumped between all these structures, which is the likely cause of any warning on its trajectory's energy.", "known_errors": ["Against 15 barriers of small molecules on Ru, Rh, Ir and NiAl, derived from measurements (three are those of functionals that match molecular beams, one of them RPBE), the mean absolute error was 0.41 eV (46% of the mean size) in rev-vdW-DF2, 0.50 (55%) in r²SCAN+rVV10, 0.35 (39%) in optB88-vdW and 0.16 (18%) in RPBE. On average rev-vdW-DF2 put the 7 from the gas 0.56 eV (77%) too low, the 5 splittings on the surface 0.29 eV (31%) too low and the 3 recombinations 0.28 eV (22%) too high. In rev-vdW-DF2, 29 differences between them of over 0.2 eV (0.87 on average) were 58% off, and 86% had the right sign. So rev-vdW-DF2 missed our pass mark (0.2 eV and 25%, with differences under 50% off and 85% right in sign). RPBE met it. Trends between faces are barely tested. No measured case had a halogen, a precursor or a large ligand, or was on Mo or a silicide.", "In all 26 whole reactions that were checked against tabulated enthalpies (of metal halides, carbonyls and RuO₄), all four methods put the way from the gaseous precursor to the film too far uphill, by a mean 1.6 to 1.9 eV a molecule (47% to 57% of the mean size). Their spread doesn't show this error, and how it's shared among the steps is unknown.", "A random 162 steps were searched again on PET-MAD alone, about three times as hard and from another seed. In rev-vdW-DF2 its top was over 0.1 eV lower (about 14% of a typical barrier) in 24, and that much higher in 11. Only 10 of the lower ones were converged saddles that lead to the products, and those were at most 0.5 eV lower.", "As a test of the program alone, VASP made r²SCAN+rVV10 single points on the same structures for 1099 steps of smaller fragments without spin. Its barriers differed from our DFT code's by a mean 0.004 eV (0.6% of their mean size), and by at most 0.03."], "outcome": "The top is a saddle that was converged on DFT's forces, with a negative curvature along its mode. DFT relaxations from its two sides gave the structures before and after it. Those could stop at 0.05 eV/Å, so either may be a shelf and no true minimum. The saddle's mode hardly changes the reacting Ta–I distance, so it's mainly another motion, such as a turn, a slide or an approach to the slab.", "top_above_the_reactants_eV": {"rev-vdW-DF2": 0.16, "r²SCAN+rVV10": 0.17, "optB88-vdW": 0.12, "RPBE": 0.13, "range": "0.05 eV, 34% of their mean size (0.05 eV without RPBE)"}, "top_above_the_free_molecule_eV": {"rev-vdW-DF2": -2.68, "r²SCAN+rVV10": -2.73, "optB88-vdW": -2.49, "RPBE": -0.68, "range": "2.05 eV, 96% of their mean size (0.24 eV without RPBE)", "signs": "agree"}, "reaction_energy_eV": {"rev-vdW-DF2": -1.31, "r²SCAN+rVV10": -1.45, "optB88-vdW": -1.29, "RPBE": -1.15, "range": "0.30 eV, 23% of their mean size (0.16 eV without RPBE)", "signs": "agree"}, "rates": {"about": "By transition-state theory, at kT/h over the highest in free energy of the top and the two sides, with no tunnelling, diffusion or count of equivalent paths. Where two fragments meet, a constant is per site, and is to be multiplied by both coverages. The adsorbate's atoms vibrate harmonically on a rigid slab, with imaginary modes and those under 50 cm⁻¹ raised to that, which understates the entropy of what is loosely bound.", "°C": [200, 300, 400], "forward": {"rev-vdW-DF2_zero_point_change_to_the_top_eV": -0.01, "rev-vdW-DF2_prefactor_over_the_top_at_300_°C_per_s": "4.0e+12", "log10_rate_constant_per_s": {"rev-vdW-DF2": [11.0, 11.3, 11.5], "r²SCAN+rVV10": [10.9, 11.2, 11.4], "optB88-vdW": [11.4, 11.6, 11.8], "RPBE": [11.3, 11.5, 11.7], "range": [0.5, 0.4, 0.4], "range_without_RPBE": [0.5, 0.4, 0.4]}}, "backward": {"rev-vdW-DF2_zero_point_change_to_the_top_eV": -0.01, "rev-vdW-DF2_prefactor_over_the_top_at_300_°C_per_s": "2.9e+12", "log10_rate_constant_per_s": {"rev-vdW-DF2": [-3.2, -0.4, 1.5], "r²SCAN+rVV10": [-4.8, -1.7, 0.4], "optB88-vdW": [-2.5, 0.1, 1.9], "RPBE": [-1.1, 1.2, 2.9], "range": [3.7, 2.9, 2.5], "range_without_RPBE": [2.3, 1.8, 1.5]}}, "from_the_gas": {"about": "Of an ideal gas that is trapped at every collision, and then either leaves or takes this step, on 15 sites a nm².", "collisions_per_site_and_s_at_10_Pa": [2800.0, 2600.0, 2400.0], "log10_chance_per_collision": {"rev-vdW-DF2": [0.0, 0.0, 0.0], "r²SCAN+rVV10": [0.0, 0.0, 0.0], "optB88-vdW": [0.0, 0.0, 0.0], "RPBE": [-0.1, -0.4, -0.9], "range": [0.1, 0.4, 0.9], "range_without_RPBE": [0.0, 0.0, 0.0]}}}, "in_rev-vdW-DF2": {"apart": {"TaI5*": "Ta to 5 Si and 2 Ta; I to 1 Si (×2); I to 1 Ta (×2)", "TaI4*": "Ta to 5 Si and 2 Ta; I to 1 Ta; I to 1 Si (×2); I to 1 Si and 1 Ta", "I*": "I to 1 Si and 2 Ta"}, "along_the_path": {"before": {"eV_against_the_top_on_the_structures_mesh": -0.15, "parting_Ta1–I6_Å": 2.9, "bonded": "Ta to 5 Si and 2 Ta; I to 1 Si (×2); I to 1 Ta (×2)"}, "top": {"eV_against_the_top_on_the_structures_mesh": 0.0, "parting_Ta1–I6_Å": 2.98, "bonded": "Ta to 4 Si and 2 Ta; I to 1 Si (×2); I to 1 Ta (×2)"}, "after": {"eV_against_the_top_on_the_structures_mesh": -1.37, "parting_Ta1–I6_Å": 3.96, "bonded": "Ta to 5 Si and 2 Ta; I to 1 Si (×3); I to 1 Si and 1 Ta (×2)"}}, "at_the_top": {"bonds_to_the_slab_Å": {"Ta1–Si(s)": [2.48, 2.78, 2.88, 3.14], "Ta1–Ta(s)": [3.14, 3.44], "I2–Si(s)": [2.56], "I3–Si(s)": [2.62], "I5–Ta(s)": [2.84], "I6–Ta(s)": [2.88]}, "own_bonds_Å": {"Ta1–I3": 3.05, "Ta1–I4": 2.91, "Ta1–I5": 2.96, "Ta1–I6": 2.98}, "bader_charge_e": -0.7, "bader_charges_e": {"Ta1": 1.16, "I2": -0.4, "I3": -0.35, "I4": -0.43, "I5": -0.32, "I6": -0.36}, "work_function_eV": {"clean": 4.94, "with_it": 5.2}, "d_band_centre_of_the_bonded_atoms_when_clean_eV": 0.62, "largest_move_of_a_slab_atom_Å": 0.56, "wavenumbers_cm-1": "8 24 30 39 45 52 59 70 77 81 90 104 114 118 121 126 130 148", "structure_Å": "Ta1 0.00 0.00 1.27; I2 0.20 -3.75 2.42; I3 2.85 -0.03 2.35; I4 -0.15 -0.15 4.18; I5 -2.72 -0.88 2.05; I6 0.56 2.80 2.12; Si(s) 0.19 0.06 -1.50; Ta(s) 1.00 2.62 -0.72; Ta(s) -2.20 -0.98 -0.74; Si(s) 2.01 -1.47 -0.65; Si(s) -0.19 -2.65 0.14; Si(s) -1.49 1.54 0.02; Si(s) 3.02 1.14 0.01"}}, "notes": ["Past the top further bonds part, to give TaI3* + 2 I*, so the path doesn't end at the equation's products, and any backward rate follows only from detailed balance."], "doubts": ["Some of these results are doubtful; see the notes after them."], "notes_on_the_results": {"doubts": ["I* moves an atom of the slab by 1.39 Å, so it doesn't simply lie on the face as that was cut.", "On a rigid slab the saddle has no imaginary mode, so its lowest one is left out of the rates."]}, "run_times": ["a search for a fragment's poses with the learned potential PET-MAD (93 atoms): 1,154 s on 16 vCPUs (AMD EPYC).", "a search for a step's saddles with the learned potential PET-MAD, 2 runs (93 atoms): 589 to 1,418 s each on 16 vCPUs (AMD EPYC).", "rev-vdW-DF2 search for a saddle and its ends in our DFT code, with the learned potential PET-MAD choosing the steps, 4 runs (93 atoms): 987 to 2,234 s each on 16 vCPUs (AMD EPYC).", "rev-vdW-DF2 relaxation of a slab in our DFT code (87 atoms): 36 s on 16 vCPUs (AMD EPYC).", "rev-vdW-DF2 single point on a slab in our DFT code, with a search for lower electronic states, 3 runs (87 to 93 atoms): 24 to 328 s each on 16 vCPUs (AMD EPYC).", "r²SCAN+rVV10 single point on a slab in our DFT code, with a search for lower electronic states, 2 runs (87 to 93 atoms): 135 to 225 s each on 16 vCPUs (AMD EPYC).", "optB88-vdW single point on a slab in our DFT code, with a search for lower electronic states, 2 runs (87 to 93 atoms): 43 to 153 s each on 16 vCPUs (AMD EPYC).", "RPBE single point on a slab in our DFT code, with a search for lower electronic states, 2 runs (87 to 93 atoms): 48 to 110 s each on 16 vCPUs (AMD EPYC).", "searches for saddles and their ends with a learned potential, and not DFT (93 atoms): 37 s on one shared H100.", "rev-vdW-DF2 force constants of an adsorbate by finite differences in our DFT code (93 atoms): 711 s on 16 vCPUs (AMD EPYC)."]}